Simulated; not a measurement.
{"formula": "BaAg2Zn3", "space_group": "P6/mmm", "property": "electric field gradients and quadrupole couplings", "method": {"name": "r²SCAN", "program": "dft", "known_error": "In our tests on 74 crystals, 83 quadrupole couplings of various elements lay typically 10% from the measured ones, and within 25% four times in five, though small ones can be far off."}, "notes": ["The gradients are for atoms at rest. Vzz is the tensor's principal value of largest size. A coupling is the size of eQVzz/h, for the isotope's tabulated quadrupole moment Q (Stone, IAEA, INDC(NDS)-0833, 2021)."], "caution": "Some of these results are doubtful; see the notes after them.", "values": {"sites": {"Ba": {"Vzz_1e21_V_per_m2": 7.31, "asymmetry": 0.0, "isotope": "137Ba", "quadrupole_coupling_size_MHz": 41.7, "highest_NQR_line_MHz": 20.9}, "Ag": {"Vzz_1e21_V_per_m2": -6.43, "asymmetry": 0.0}, "Zn": {"Vzz_1e21_V_per_m2": 3.35, "asymmetry": 0.87, "Vzz_axis": "at right angles to c", "isotope": "67Zn", "quadrupole_coupling_size_MHz": 9.88, "highest_NQR_line_MHz": 2.67}}}, "structure": {"cell": {"a": 5.74, "c": 4.428}, "sites": [["Ba", "1a", 0, 0, 0], ["Ag", "2c", "1/3", "2/3", 0], ["Zn", "3g", 0.5, 0, 0.5]], "relaxed_in": "r²SCAN", "starting_structure": "a calculated one from the Alexandria database"}, "ground_state": {"method": "r²SCAN", "program": "dft", "energy_above_hull_meV_per_atom": 70, "magnetic_order": "none"}, "notes_on_the_results": {"notes": ["At Ba and Ag, a coarser mesh of k-points may change the gradient by up to a quarter, or by 0.04 × 10²¹ V/m² where it is small.", "Where the asymmetry is near 1, Vzz's sign and axis say little.", "The remaining notes are on the crystal's structure and ground state.", "Another structure of this formula, one from Alexandria in space group Cmcm, lies 36 meV per atom below the crystal."]}, "run_times": {"this_property": ["r²SCAN single point with electric field gradients, 2 runs (6 atoms): 30 s (1,815 k-points) and 32 s (3,724 k-points) on 4 vCPUs (Intel Xeon)."]}}